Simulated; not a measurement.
{"formula": "Ta2O5", "space_group": "C2/m", "property": "effective masses", "method": {"name": "r²SCAN without spin–orbit coupling or phonons, as the bare bands' conductivity masses, averaged over each edge's carriers at 300 K", "program": "The DFT code and BoltzTraP2 26.3.1", "known_error": "In our tests against HSE06 with spin–orbit coupling, r²SCAN's mean masses were 8% off for the electrons of 12 semiconductors and 13% off for the holes of nine, which were mostly too light."}, "notes": ["A carrier's mass is the harmonic mean over directions.", "The distance to the next band is the least at one k-point, among the states within 0.1 eV of the edge.", "Coordinates of k are in the reciprocal axes of the conventional cell.", "The remaining notes are on the crystal's structure and ground state.", "In a wide-gap oxide of Ti, V, Nb, Ta, Mo or W, the gap in r²SCAN is typically 0 to 15% below the measured edge of absorption, by our tests."], "caution": "The crystal's structure or ground state is in some doubt; see the notes after the results.", "structure": {"cell": {"a": 8.446, "b": 6.765, "c": 5.602, "beta": 130}, "sites": [["Ta", "4i", 0.2798, 0, 0.379], ["O", "2a", 0, 0, 0], ["O", "4f", 0.25, 0.25, 0.5], ["O", "4i", 0.4109, 0, 0.2143]], "relaxed_in": "r²SCAN", "starting_structure": "a calculated one from the Alexandria database"}, "values": {"electron_mass_mₑ": 0.82, "electron_masses_by_direction_mₑ": {"at 24° from [101]": 0.59, "along b": 0.71, "at 5° from [10−1]": 1.8}, "electron_density_of_states_mass_mₑ": 0.87, "effective_density_of_conduction_states_at_300_K_per_cm3": 2e+19, "conduction_bottom_at": "zone-boundary point k = (1, 0, −0.5)", "distance_to_the_next_conduction_band_eV": 0.88, "hole_mass_mₑ": 1.5, "hole_masses_by_direction_mₑ": {"at 6° from the normal to the ab plane": 0.89, "along b": 1.9, "at 6° from a": 3.0}, "hole_density_of_states_mass_mₑ": 1.6, "effective_density_of_valence_states_at_300_K_per_cm3": 4.9e+19, "valence_top_at": "Γ", "distance_to_the_next_valence_band_eV": 0.15}, "ground_state": {"method": "r²SCAN", "program": "dft", "energy_above_hull_meV_per_atom": 152, "magnetic_order": "none"}, "notes_on_the_results": {"notes": ["The remaining notes are on the crystal's structure and ground state.", "The crystal lies 152 meV per atom above another structure of this formula, one built by analogy with a form of Nb₂O₅, in space group C2/c."]}, "run_times": {"this_property": ["r²SCAN single point with band energies, 2 runs (7 atoms, 72 k-points): 10 s (bands at 129 k-points) and 15 s (bands at 259 k-points) on 4 vCPUs (AMD EPYC).", "r²SCAN single point with band energies, 3 runs (7 atoms, 72 k-points): from 6 s to 13 s (both of those: bands at 320 k-points) on 16 vCPUs (AMD EPYC), summing to 27 s.", "BoltzTraP2, band interpolation and Boltzmann transport (7 atoms, 3 bands, 639 irreducible k-points): 8 s on 4 vCPUs (AMD EPYC).", "Together these used 9.4 vCPU-minutes."]}}